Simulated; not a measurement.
{"formula": "LaSc2Pd2", "space_group": "I4/mmm", "property": "optical response and colour of a metal", "method": {"name": "r²SCAN", "program": "dft", "known_error": "In our tests on 21 metals, its reflectance near 633 nm missed the measured one by 4 percentage points in the median, but by 19 to 28 in copper, TiN and AuAl₂, and in an earlier test by 38 in VN."}, "notes": ["The spectrum is that of independent particles, without local fields or spin–orbit coupling. The free electrons' damping isn't calculated, but taken as 0.1 eV. The transitions between bands are smeared by 0.1 eV, and their lifetimes, which would smooth peaks and dips, are left out.", "A reflectance is a flat surface's at normal incidence, and the colour is that of its mirror reflection in daylight. They and ε are means over polarisations. The film is free-standing and has that mean ε, and the sunlight is AM1.5G. The sphere is far smaller than the wavelength, and a value for a range is a mean over photon energy. The dip is the lowest clear local minimum from 390 to 750 nm, and its place is only rough.", "r²SCAN misplaces the f levels of La, so the transitions from or to them are unreliable.", "The lowest plasmon is taken as the first energy at which ε₁ rises through zero with an ε₂ under 2, or under 5 if that zero is sharp. The strongest peak of energy loss can lie far higher. Over 8 eV ε₁ often grazes zero, so the plasmon can be many eV wide, and another zero could have counted. Its energy hasn't been tested against measurement."], "structure": {"cell": {"a": 4.449, "c": 11.722}, "sites": [["La", "2a", 0, 0, 0], ["Sc", "4d", 0, 0.5, 0.25], ["Pd", "4e", 0, 0, 0.3841]], "relaxed_in": "r²SCAN", "starting_structure": "a calculated one from the Alexandria database"}, "values": {"unscreened_plasma_energy_of_free_electrons_eV": 3.41, "least_unscreened_plasma_energy_over_polarisations_eV": 3.11, "polarisation_of_plasmon_and_onset": "across c", "lowest_plasmon_eV": 10.48, "interband_onset_eV": null, "reflectance_percent": {"450 nm": 39, "550 nm": 53, "633 nm": 56, "650 nm": 56}, "permittivity_at_633_nm": {"ε1": -5.1, "ε2": 14}, "dip_in_reflectance": {"wavelength_nm": 400, "reflectance_percent": 30}, "interband_ε2": {"0.5 eV": 61, "0.75 eV": 51, "1 eV": 33, "1.25 eV": 33, "1.5 eV": 20, "2 eV": 14, "3 eV": 6.6, "5 eV": 7.1}, "plasmonic_quality_−ε1/ε2_at_633_nm": 0.35, "colour_CIELAB": {"L*": 78, "a*": 0, "b*": 14, "C*": 14}, "sunlight_absorbed_by_an_opaque_piece_percent": 41, "daylight_through_a_10_nm_film_percent": 37, "width_of_hyperbolic_range_eV": 0.0, "absorption_of_a_small_sphere_in_water_um2_per_um3": {"400 to 700 nm": 25, "700 to 1350 nm": 6.0}, "mean_interband_ε2_from_800_to_2500_nm": 38}, "ground_state": {"method": "r²SCAN", "program": "dft", "energy_above_hull_meV_per_atom": 82, "magnetic_order": "none"}, "notes_on_the_results": {"notes": ["The free electrons' plasma energy is 3.41 eV (3.5 across c and 3.1 along c). The plasmon is given for light polarised across c, where the crystal conducts best. That polarisation's ε₁ first rises through zero at 2.58 eV, but with an ε₂ of 7.4 that is too damped to count as a plasmon. The lowest zero that is sharp, or has little loss, is the plasmon at 10.48 eV. By axis, the lowest plasmons are: none under 8 eV (a zero at 2.58 eV is too damped) across c and 6.30 eV (a zero at 3.08 eV is too damped) along c.", "Up to 8 eV, the mean ε₂ of the transitions between bands has a local peak of 11 at 3.5 eV. For light polarised across c, the ε₂ of the transitions between bands is already over 1 at 0.3 eV, the lowest energy that is looked at, so no onset is given. A clear window, in which it stays under 1 just above the plasmon, is looked for only where the plasmon lies under 5 eV.", "At 633 nm, depending on the polarisation, it reflects 53% across c and 62% along c, a contrast of 10 points by the unrounded values.", "Between 0.5 and 5 eV, a small sphere of it in water absorbs with its most prominent peak at 2.95 eV, where its cross-section for each volume is 33 μm² per μm³ and ε is −2.1 + 6.2i for the polarisation that absorbs most. By 5 eV that cross-section has risen further, to 71. The sphere's plasmon needs ε₁ near −3.5 and a small ε₂.", "From 3.35 eV to 4.02 eV, ε₁ is negative for one polarisation and positive for another, and that is the widest of several such stretches. But to count as hyperbolic it has to be larger in size than ε₂ in both, and no such range is 0.05 eV wide. Within that stretch it comes nearest at 3.51 eV, where ε is 3.9 + 12i across c and −2.9 + 9.7i along c."]}, "run_times": {"this_property": ["r²SCAN single point with independent-particle optics (5 atoms, 512 k-points, 102 bands, k·p interpolation between the k-points): 95 s on 4 vCPUs (Intel Xeon)."]}}